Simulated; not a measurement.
{"material": "amorphous SiO₂/largely crystalline HfO₂ with an oxide layer of Tm", "family": "dipole layers between amorphous silica and largely crystalline hafnia", "design": {"dopant": "Tm", "codopant": null, "share": 50}, "added_cations_1e14_per_cm2": {"Tm": 7.26}, "method": "Learned potentials made this structure. NEP89 quenched the two films, and PET-MAD relaxed them, and then, with every mass set to 25 u, melted the middle of the stack at 5000 K, held it at 3200 K for 4.5 ps, cooled it to 1400 K in 9 ps and then to 100 K, and relaxed it. r²SCAN in our DFT code at 500 eV (PAW, Γ point, dipole correction) then relaxed it for up to 12 steps, towards 0.12 eV/Å. Atoms tagged 0 stayed where the potentials put them, and those tagged 2 moved as one body. The undoped stacks' and crystalline oxides' values were calculated beforehand in our DFT code, with the same PAW files. A threshold shift is the vacuum step of a blank, which is the same stack with a layer of HfO₂, less this stack's. The learned potential is poor for open 4f shells, so it melted Lu in place of Tm, and only the DFT relaxation tells the two apart. There Tm is trivalent, with its 4f electrons held in the core, so their levels are left out of the gap.", "check_against_measurements": "This method missed its check: for six elements, differences between mean shifts were 0.32 V off, where 0.25 was allowed and predicting no change gives 0.44. That supports a large change's direction, and not its size. The other quantities are unchecked. No measured shift was compared for Tm.", "limits": "There is no silicon channel, gate metal or fixed charge, and the layer was put at the interface by hand. The potentials have no explicit long-range electrostatics. PET-MAD's energies favour large dipoles more than r²SCAN's do, so it probably exaggerates differences between layers. The slab's free faces can set its gap. The melt's height is fixed by an assumed volume for each oxide, which the added thickness mostly repeats.", "note": "This is one small glass. Its step scatters from glass to glass by 0.6 to 1.2 V, depending on the layer, so only the mean of many is a prediction. A state's shares are as our DFT code divides it among the atoms, and another division would give other shares.", "caution": "Some of these results are doubtful; see the notes after them.", "zero_of_the_shifts": "The blank only adds HfO₂ to HfO₂, which should shift nothing, yet its vacuum step lies 0.26 ± 0.05 V from that of the stack with no layer, for an unknown cause. So the zero of these shifts is unsure by about that much, and those from the blank were mostly more negative than the measured ones.", "threshold_shift_of_all_cells_V": {"mean": -0.266, "standard_error": 0.083, "cells": 126, "mean_from_the_stack_with_no_layer": -0.01}, "r2SCAN": {"vacuum_step_hafnia_less_silica_eV": -1.229, "slab_gap_eV": 4.129, "highest_filled_state_shares": {"Si": 0.01, "O": 0.95, "Hf": 0.02, "Tm": 0.01}, "lowest_empty_state_shares": {"Si": 0.0, "O": 0.44, "Hf": 0.56, "Tm": 0.0}, "threshold_shift_V": -0.311, "largest_force_left_eV_per_angstrom": 0.116, "dopants": {"Tm": {"effective_coordination_number": 4.94, "oxygen_bond_angstrom": 2.201, "share_of_its_oxygens_on_Si": 0.68, "share_of_its_oxygens_on_Hf": 0.53}}, "Si_O_Si_bridges": 36, "oxygens_on_one_Si": 24, "O_O_bonds": 0}, "structure_from_the_learned_potentials": {"cell_angstrom": [10.5, 10.5, 30.0], "elements": "Si O Si O O O O Si Si Si O Si Si O O O O O Si O O O Si Si O O Si O O Si Si O Si O O O O O Si O O Si O O O O O Si Si O O O O Si Si O O O O O O Si Si O O O O Si O Si O O O Hf Hf O Hf Hf O Hf Hf O O O O O O O O O Hf Hf Hf O O O O O O O Hf Hf Hf Hf O O O O Hf O O O Hf O O Hf O O O O O Hf O O O O O Hf O O O O Hf O Hf Hf Hf Hf O O O O O Hf O Tm Tm O O Tm O Tm O O O O Tm Tm O Tm Tm O O O", "tags": "11111001000011011001110101010110000100111000010100101100000111001011101122211121121121111122211112121112121211111212221211212212111211111211122111111111111111111111", "positions_angstrom": [[6.628, 6.646, 10.137], [0.658, 9.097, 11.706], [0.452, 3.383, 15.512], [0.256, 4.239, 14.183], [7.383, 0.09, 10.341], [4.228, 0.771, 6.339], [3.615, 0.023, 8.693], [0.02, 5.111, 9.84], [8.544, 1.323, 6.455], [1.654, 8.799, 6.959], [7.317, 7.693, 6.436], [6.32, 3.353, 6.491], [4.925, 9.311, 13.479], [7.029, 2.914, 10.373], [10.498, 6.438, 8.88], [7.193, 5.46, 11.117], [4.726, 7.739, 13.238], [3.289, 8.769, 6.79], [4.272, 9.977, 7.308], [7.259, 7.983, 10.83], [0.137, 1.186, 12.482], [5.992, 9.893, 12.357], [1.027, 1.058, 6.17], [5.652, 2.88, 9.532], [3.034, 5.487, 8.356], [4.426, 2.245, 15.038], [7.544, 6.204, 7.079], [0.167, 5.551, 11.383], [8.376, 9.32, 8.319], [3.243, 3.221, 14.622], [8.023, 4.042, 10.908], [3.107, 3.1, 7.465], [0.102, 6.146, 7.3], [7.594, 2.522, 5.906], [7.888, 10.376, 6.039], [9.127, 4.302, 9.704], [9.104, 5.886, 6.772], [1.35, 9.315, 8.501], [8.72, 9.301, 17.102], [9.917, 0.27, 10.042], [3.163, 5.475, 11.115], [2.081, 4.222, 8.0], [1.308, 1.248, 7.776], [0.946, 4.78, 6.993], [2.177, 1.953, 5.392], [7.09, 9.505, 17.341], [8.712, 1.345, 8.099], [7.3, 9.467, 11.535], [7.343, 9.203, 7.039], [6.665, 4.953, 6.498], [2.05, 3.184, 15.804], [1.139, 9.95, 5.912], [4.498, 4.728, 17.545], [3.976, 5.56, 9.741], [8.544, 0.18, 9.223], [5.803, 9.532, 7.431], [6.145, 2.661, 7.969], [0.892, 7.412, 6.651], [7.179, 6.339, 8.657], [8.782, 3.512, 12.203], [1.193, 3.997, 9.406], [0.396, 0.099, 11.309], [2.012, 0.276, 8.887], [4.918, 3.121, 5.654], [5.016, 4.356, 9.523], [10.025, 1.533, 5.81], [1.835, 0.684, 10.489], [0.784, 7.372, 14.858], [4.667, 1.907, 10.326], [3.613, 2.255, 6.165], [5.016, 6.836, 9.942], [8.576, 9.444, 12.533], [2.018, 9.622, 22.759], [9.024, 7.95, 23.889], [0.285, 5.514, 22.281], [9.065, 5.551, 18.633], [8.985, 2.59, 21.758], [8.505, 2.444, 16.871], [9.034, 4.524, 22.787], [2.916, 5.63, 16.692], [7.458, 0.248, 19.447], [7.275, 6.705, 24.017], [6.984, 1.093, 21.449], [9.021, 1.243, 20.267], [5.522, 1.558, 23.464], [3.641, 10.234, 13.197], [7.645, 8.76, 20.073], [3.557, 8.842, 20.224], [5.553, 10.135, 19.698], [1.083, 6.235, 15.965], [3.765, 0.222, 23.296], [7.266, 0.222, 23.308], [5.522, 7.958, 23.883], [3.665, 6.151, 20.389], [3.677, 3.582, 21.172], [9.191, 7.849, 17.684], [2.136, 1.968, 19.659], [3.777, 9.144, 24.599], [1.484, 7.1, 13.412], [9.025, 1.554, 23.48], [0.312, 0.711, 19.387], [2.509, 8.822, 16.976], [3.65, 0.266, 19.333], [3.785, 5.517, 22.28], [7.51, 1.481, 15.385], [2.024, 1.558, 23.462], [7.189, 6.224, 20.342], [2.013, 7.051, 22.083], [5.605, 8.068, 20.229], [3.819, 1.072, 21.392], [5.615, 3.606, 19.674], [5.533, 7.291, 18.451], [2.014, 2.554, 21.703], [5.535, 4.531, 22.776], [10.181, 2.395, 18.414], [0.264, 0.22, 23.306], [5.515, 7.05, 22.077], [3.774, 6.703, 24.02], [9.286, 10.398, 18.186], [0.27, 9.14, 24.608], [0.408, 6.007, 20.288], [5.704, 8.127, 16.561], [7.264, 9.143, 24.608], [2.238, 7.217, 18.104], [2.034, 4.528, 22.778], [0.275, 6.699, 24.026], [7.374, 3.598, 21.357], [7.29, 5.514, 22.279], [0.211, 3.558, 21.01], [1.281, 8.808, 15.442], [7.622, 4.164, 16.861], [5.524, 9.623, 22.747], [3.754, 3.487, 18.972], [0.239, 8.625, 20.059], [0.145, 4.314, 18.884], [9.139, 7.361, 19.841], [5.569, 2.71, 21.654], [2.021, 7.954, 23.888], [1.842, 10.14, 18.412], [3.803, 7.361, 16.093], [0.582, 0.968, 21.455], [9.028, 7.047, 22.081], [9.018, 9.618, 22.762], [2.044, 7.542, 20.097], [2.645, 2.875, 13.11], [6.499, 5.194, 18.418], [3.507, 1.301, 11.909], [7.078, 1.624, 18.029], [4.24, 9.771, 17.332], [3.362, 6.265, 13.024], [5.551, 9.562, 14.989], [8.963, 6.027, 16.369], [3.518, 4.868, 14.703], [4.262, 1.776, 18.114], [10.105, 1.992, 15.431], [6.97, 6.705, 16.268], [0.352, 3.442, 12.356], [5.56, 0.994, 16.341], [9.705, 7.185, 14.469], [10.046, 7.492, 12.339], [8.995, 0.529, 14.166], [9.137, 9.617, 15.615], [10.205, 4.162, 16.739], [2.021, 4.553, 18.31]]}, "structure_after_r2SCAN": {"cell_angstrom": [10.5, 10.5, 30.0], "elements": "Si O Si O O O O Si Si Si O Si Si O O O O O Si O O O Si Si O O Si O O Si Si O Si O O O O O Si O O Si O O O O O Si Si O O O O Si Si O O O O O O Si Si O O O O Si O Si O O O Hf Hf O Hf Hf O Hf Hf O O O O O O O O O Hf Hf Hf O O O O O O O Hf Hf Hf Hf O O O O Hf O O O Hf O O Hf O O O O O Hf O O O O O Hf O O O O Hf O Hf Hf Hf Hf O O O O O Hf O Tm Tm O O Tm O Tm O O O O Tm Tm O Tm Tm O O O", "tags": "11111001000011011001110101010110000100111000010100101100000111001011101122211121121121111122211112121112121211111212221211212212111211111211122111111111111111111111", "positions_angstrom": [[6.606, 6.628, 10.128], [0.618, 9.056, 11.63], [0.454, 3.245, 15.373], [0.308, 4.107, 14.049], [7.345, 0.124, 10.292], [4.228, 0.771, 6.339], [3.615, 0.023, 8.693], [-0.015, 5.086, 9.798], [8.544, 1.323, 6.455], [1.654, 8.799, 6.959], [7.317, 7.693, 6.436], [6.32, 3.353, 6.491], [4.896, 9.205, 13.372], [6.994, 2.919, 10.398], [10.498, 6.438, 8.88], [7.232, 5.473, 11.116], [4.858, 7.629, 13.098], [3.289, 8.769, 6.79], [4.272, 9.977, 7.308], [7.204, 7.998, 10.77], [0.119, 1.139, 12.44], [5.856, 9.943, 12.214], [1.027, 1.058, 6.17], [5.643, 2.88, 9.52], [3.034, 5.487, 8.356], [4.417, 2.12, 14.73], [7.544, 6.204, 7.079], [0.121, 5.511, 11.336], [8.376, 9.32, 8.319], [3.208, 3.126, 14.466], [8.028, 4.027, 10.895], [3.107, 3.1, 7.465], [0.102, 6.146, 7.3], [7.594, 2.522, 5.906], [7.888, 10.376, 6.039], [9.091, 4.283, 9.646], [9.104, 5.886, 6.772], [1.35, 9.315, 8.501], [8.674, 9.22, 16.886], [9.918, 0.271, 10.026], [3.13, 5.402, 11.083], [2.081, 4.222, 8.0], [1.308, 1.248, 7.776], [0.946, 4.78, 6.993], [2.177, 1.953, 5.392], [7.048, 9.416, 17.16], [8.712, 1.345, 8.099], [7.211, 9.483, 11.452], [7.343, 9.203, 7.039], [6.665, 4.953, 6.498], [2.045, 2.976, 15.657], [1.139, 9.95, 5.912], [4.445, 4.648, 17.351], [3.97, 5.537, 9.732], [8.544, 0.18, 9.223], [5.803, 9.532, 7.431], [6.145, 2.661, 7.969], [0.892, 7.412, 6.651], [7.179, 6.339, 8.657], [8.819, 3.462, 12.148], [1.174, 3.978, 9.39], [0.422, 0.074, 11.271], [2.012, 0.276, 8.887], [4.918, 3.121, 5.654], [5.037, 4.366, 9.498], [10.025, 1.533, 5.81], [1.853, 0.667, 10.491], [0.718, 7.3, 14.704], [4.636, 1.905, 10.269], [3.613, 2.255, 6.165], [4.993, 6.814, 9.956], [8.486, 9.429, 12.439], [1.952, 9.51, 22.53], [8.958, 7.838, 23.66], [0.219, 5.402, 22.052], [8.997, 5.455, 18.429], [8.912, 2.482, 21.536], [8.465, 2.365, 16.702], [8.967, 4.412, 22.557], [2.872, 5.601, 16.554], [7.421, 0.144, 19.235], [7.208, 6.593, 23.788], [6.936, 0.989, 21.228], [8.982, 1.116, 20.069], [5.456, 1.446, 23.234], [3.523, 10.01, 13.17], [7.609, 8.667, 19.873], [3.534, 8.731, 20.036], [5.515, 10.044, 19.482], [1.035, 6.158, 15.798], [3.699, 0.111, 23.067], [7.2, 0.11, 23.078], [5.455, 7.847, 23.653], [3.541, 5.974, 20.152], [3.625, 3.459, 20.979], [9.138, 7.764, 17.463], [2.079, 1.895, 19.437], [3.71, 9.033, 24.37], [1.428, 7.055, 13.269], [8.958, 1.442, 23.25], [0.272, 0.638, 19.167], [2.474, 8.784, 16.75], [3.616, 0.171, 19.125], [3.718, 5.405, 22.05], [7.457, 1.458, 15.207], [1.957, 1.446, 23.232], [7.114, 6.132, 20.119], [1.947, 6.94, 21.853], [5.584, 7.995, 20.03], [3.751, 0.955, 21.165], [5.555, 3.515, 19.461], [5.445, 7.22, 18.258], [1.948, 2.45, 21.488], [5.469, 4.419, 22.547], [10.1, 2.318, 18.244], [0.197, 0.108, 23.077], [5.449, 6.939, 21.848], [3.708, 6.591, 23.791], [9.258, 10.321, 17.952], [0.204, 9.028, 24.378], [0.354, 5.907, 20.067], [5.663, 8.039, 16.386], [7.198, 9.031, 24.379], [2.245, 7.176, 17.891], [1.968, 4.416, 22.549], [0.209, 6.588, 23.797], [7.306, 3.49, 21.138], [7.223, 5.403, 22.05], [0.15, 3.454, 20.8], [1.18, 8.746, 15.282], [7.598, 4.083, 16.65], [5.457, 9.511, 22.518], [3.698, 3.407, 18.774], [0.185, 8.505, 19.842], [0.094, 4.233, 18.684], [9.097, 7.26, 19.61], [5.509, 2.61, 21.435], [1.954, 7.842, 23.659], [1.808, 10.03, 18.235], [3.754, 7.315, 15.84], [0.54, 0.848, 21.231], [8.961, 6.935, 21.852], [8.952, 9.506, 22.533], [2.003, 7.457, 19.882], [2.611, 2.811, 12.954], [6.446, 5.13, 18.184], [3.655, 1.188, 11.948], [7.031, 1.538, 17.845], [4.212, 9.702, 17.124], [3.348, 6.239, 12.976], [5.578, 9.499, 14.836], [8.916, 5.913, 16.157], [3.467, 4.762, 14.596], [4.212, 1.695, 17.904], [10.086, 1.872, 15.332], [6.899, 6.586, 16.142], [0.434, 3.375, 12.191], [5.536, 0.914, 16.171], [9.638, 7.098, 14.317], [9.947, 7.468, 12.2], [8.945, 0.526, 13.991], [9.05, 9.548, 15.393], [10.202, 4.073, 16.565], [1.966, 4.482, 18.114]]}, "notes_on_the_results": {"known_limit": "Where our DFT code holds a lanthanide's 4f shell in the core, it uses pslibrary's PAW files with an added f projector. That projector was set by agreement with VASP, so a repeat in VASP isn't wholly independent. "}, "run_times": ["melt and quench of 2 cells with the learned potential PET-MAD, 64 runs (164 atoms): 2,026 to 4,630 s each on 4 vCPUs (AMD EPYC, Intel Xeon).", "r²SCAN relaxation in our DFT code, 127 runs (164 atoms): 117 to 1,345 s each on 16 vCPUs (AMD EPYC, Intel Xeon).", "HSE06 single point in our DFT code, 4 runs (164 atoms): 503 to 930 s each on 16 vCPUs (AMD EPYC, Intel Xeon)."]}